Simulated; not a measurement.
{"film": "amorphous In–Ga–Zn oxide (In:Ga:Zn = 1:4:1)", "defect": "an oxygen vacancy", "method": "Plane-wave PAW DFT in VASP 6.6.1, with the potentials In_d, Ga_d_GW, Zn, O and H, at 450 eV, in a periodic amorphous cell of about 72 metal atoms, made self-consistent at the one k-point (¼, ¼, ¼). Each run begins with a rough one in PBEsol, which in a charged cell gives a BRMIX warning, as it starts from neutral atoms. Every run is a single point at a structure that r²SCAN relaxed in our DFT code, in a cell that a learned potential had quenched. A defect's structure is a minimum from a search about one site. It needn't be the lowest there, nor its charge the stable one. The cell has one defect for about 100 O, and a uniform background cancels any charge. Its O are matched to the perfect film's by the least movement, which also names any vacant site, and a distance from the defect is from the nearest of that site and its H. The O K edge is the absorption of X-rays by one O's 1s electron, in the dipole approximation, as the mean of three polarisations. The cell is made self-consistent, without spin, with a whole 1s electron or half of one taken from that O and from the cell, in the meta-GGA r²SCAN or LAK. With that density held, the empty levels are found at four special k-points. A line's energy is its level, plus the cost in total energy of the whole hole in the same functional, plus one constant for each method, which puts crystalline ZnO's highest peak at 537.6 eV, the median of seven published spectra, which span 1.1 eV. Lines are Gaussians, 1 eV wide at half height, and there are no vibrations or excitations of a second electron. Everything is for 528 to 548 eV. The edge is where the cross-section first reaches 0.25 Mb, the mean energy is weighted by it, and a peak is a maximum that stands out by 3% of the highest. An initial-state shift is the depth of r²SCAN's 1s level with no hole, less the mean in the perfect cell. For that, the levels of the half of the atoms that lie furthest from the defect are aligned with the perfect cell's. The O is the hydroxyl's, or at a vacancy the one within 4 Å whose level the vacancy changes most, up or down. It's compared with the O at the same site of the perfect film. A film's spectrum would be the mean over all its O. The initial-state shifts aren't corrected for the charged defect's periodic images or background. In, Ga and Zn count as bonded to O within 2.65, 2.35 and 2.5 Å, and to H within 2.45, 2.2 and 2.25, and H to O within 1.3.", "film's_making": "The film is modelled by 8 cubic, periodic and stoichiometric cells of 174 atoms, with no surface and no hydrogen of their own. A learned potential cooled each from a melt, at 10 K/ps from 1,900 to 700 K, at no pressure. r²SCAN relaxed the cells to zero pressure, though a cube keeps a shear stress of about 1 GPa, and aged them: it put a vacancy (neutral, and +2) or a proton at each O, or a hydride beside each metal atom, relaxed, undid that and relaxed again, and kept any form that was over 0.04 eV lower with no O–O or metal–metal bond. A wider search can still find lower ones. A sputtered or ALD film isn't made so, and its structure may differ.", "known_errors": "At three sites in r²SCAN with a whole hole, a 3×3×3 mesh in place of the four k-points changed the cross-section by 1% on average, and moved the edge and peaks by at most 0.1 eV, though a faint peak can come or go. No larger cell was tried, and no second code has repeated a spectrum.", "lab_check": "Six measured peaks of crystalline β-Ga₂O₃, In₂O₃ and Mg(OH)₂ were compared with our nearest ones. On the scale that we had fixed beforehand, from the highest peaks of ZnO and MgO, r²SCAN's with a whole hole were 1.0 eV off on average, or 30% of the peaks' spacing, which misses our bar of 15%. That matched different peaks of MgO, so after seeing the spectra we set the scale here on ZnO alone. On it the miss is 0.5 eV (15%) with a whole hole in either functional, which is no fresh test. Half a hole does as well on the oxides, but gives no separate first peak in the hydroxide. The heights weren't checked, and we found no measured spectrum of a film like these or of a defect.", "series": "O K edges: oxygen vacancies in amorphous In–Ga–Zn oxide (In:Ga:Zn = 1:4:1)", "cell": {"name": "cell 8, site 73", "atoms_with_no_defect": "In12 Ga48 Zn12 O102", "side_Å": 12.8, "film's_density_g/cm³": 5.53}, "charge": "+2", "metals_about_the_vacant_site_in_the_perfect_film": "InGa2", "atoms_within_4_Å_of_the_defect_or_described_below,_by_their_numbers_in_this_cell,_xyz_in_Å": "the vacant site: 0.00 0.00 0.00; O 79: 0.43 1.34 -0.54; Ga 32: 1.39 1.19 0.99; In 8: 1.32 -0.41 -1.60; O 114: 2.48 -0.17 0.32; Ga 43: -2.44 -0.32 0.96; O 163: -0.57 -0.91 -2.42; O 115: 0.79 0.63 2.59; O 138: -2.67 0.52 -0.71; O 128: -1.92 1.26 1.78; Ga 35: -1.80 0.42 -2.37; O 100: -2.28 -2.06 0.18; O 151: 0.03 -2.99 1.67; In 4: -0.17 3.27 -1.24; O 80: 2.16 -2.33 -1.54; O 167: -1.04 2.01 -2.76; Ga 50: -0.97 -3.47 0.25; O 78: -1.74 -1.15 3.10; Zn 65: 1.86 -2.78 1.86; O 131: 2.55 2.62 1.16; O 139: 2.43 0.65 -2.97; O 156: -0.23 -3.67 -1.41; In 3: -1.13 0.86 3.69", "O": "atom 131", "is": "the most changed O within 4 Å", "neighbours_(and_how_many_O_each_metal_has)": "Ga at 1.85 Å (4 O), Ga at 1.88 Å (4 O), Ga at 1.89 Å (5 O)", "from_the_defect_Å": 3.83, "in_the_perfect_film": "Ga at 1.81 Å (5 O), Ga at 1.89 Å (5 O), Ga at 1.95 Å (5 O)", "moved_from_there_Å": 0.44, "initial-state_shift_in_r²SCAN_eV": 0.46, "of_which_the_change_from_the_perfect_film_eV": 1.21, "absorption_in_the_perfect_film": {"cross-section_in_Mb_at_every_0.5_eV_from_528_eV": {"r²SCAN, whole hole": "0.00 0.00 0.00 0.00 0.00 0.00 0.01 0.03 0.10 0.20 0.37 0.66 0.87 0.84 0.70 0.65 0.64 0.60 0.64 0.79 0.97 1.03 0.90 0.73 0.70 0.78 0.79 0.74 0.69 0.62 0.57 0.51 0.44 0.39 0.39 0.43 0.41 0.33 0.27 0.28 0.34", "r²SCAN, half a hole": "0.00 0.00 0.00 0.00 0.00 0.01 0.03 0.07 0.12 0.19 0.33 0.53 0.73 0.77 0.72 0.65 0.59 0.58 0.67 0.82 0.93 1.00 0.96 0.89 0.90 0.93 0.99 1.04 0.96 0.84 0.78 0.67 0.54 0.51 0.54 0.54 0.47 0.37 0.34 0.38 0.42", "LAK, whole hole": "0.00 0.00 0.00 0.00 0.00 0.00 0.01 0.04 0.12 0.23 0.41 0.67 0.81 0.76 0.66 0.65 0.64 0.59 0.62 0.77 0.93 0.96 0.87 0.72 0.68 0.74 0.76 0.71 0.66 0.61 0.56 0.51 0.45 0.39 0.39 0.41 0.38 0.31 0.27 0.28 0.33"}, "peaks_in_eV_(and_Mb)": {"r²SCAN, whole hole": "534.1 (0.88), 538.4 (1.03), 540.8 (0.80), 545.6 (0.43)", "r²SCAN, half a hole": "534.3 (0.78), 538.5 (1.00), 541.4 (1.04), 545.2 (0.55)", "LAK, whole hole": "534.1 (0.81), 538.4 (0.96), 540.8 (0.76)"}, "edge_eV": {"r²SCAN, whole hole": 532.69, "r²SCAN, half a hole": 532.75, "LAK, whole hole": 532.59}, "mean_energy_eV": {"r²SCAN, whole hole": 539.34, "r²SCAN, half a hole": 539.84, "LAK, whole hole": 539.33}}, "absorption_with_the_defect": {"cross-section_in_Mb_at_every_0.5_eV_from_528_eV": {"r²SCAN, whole hole": "0.00 0.00 0.00 0.00 0.00 0.00 0.00 0.01 0.03 0.09 0.23 0.49 0.80 1.08 1.23 1.18 1.00 0.83 0.67 0.63 0.79 0.96 0.93 0.79 0.64 0.53 0.47 0.46 0.48 0.51 0.55 0.56 0.53 0.49 0.42 0.35 0.34 0.32 0.30 0.28 0.23", "r²SCAN, half a hole": "0.00 0.00 0.00 0.00 0.00 0.00 0.00 0.02 0.05 0.12 0.22 0.36 0.57 0.75 0.99 1.17 1.17 1.00 0.79 0.73 0.87 1.05 1.13 1.11 0.95 0.74 0.63 0.61 0.61 0.64 0.66 0.68 0.69 0.63 0.52 0.48 0.45 0.41 0.37 0.29 0.27", "LAK, whole hole": "0.00 0.00 0.00 0.00 0.00 0.00 0.00 0.01 0.03 0.10 0.26 0.53 0.83 1.10 1.20 1.10 0.91 0.75 0.63 0.62 0.78 0.95 0.91 0.77 0.62 0.52 0.46 0.45 0.48 0.51 0.56 0.56 0.50 0.46 0.40 0.35 0.33 0.31 0.29 0.27 0.22"}, "peaks_in_eV_(and_Mb)": {"r²SCAN, whole hole": "535.1 (1.24), 538.6 (0.97), 543.3 (0.56)", "r²SCAN, half a hole": "535.7 (1.20), 539.1 (1.14), 543.9 (0.69)", "LAK, whole hole": "535.0 (1.20), 538.6 (0.95), 543.2 (0.57)"}, "edge_eV": {"r²SCAN, whole hole": 533.05, "r²SCAN, half a hole": 533.13, "LAK, whole hole": 532.98}, "mean_energy_eV": {"r²SCAN, whole hole": 539.07, "r²SCAN, half a hole": 539.57, "LAK, whole hole": 539.03}}, "change_from_the_perfect_film_eV": {"edge": {"r²SCAN, whole hole": 0.36, "r²SCAN, half a hole": 0.38, "LAK, whole hole": 0.39}, "mean energy": {"r²SCAN, whole hole": -0.27, "r²SCAN, half a hole": -0.27, "LAK, whole hole": -0.3}}, "run_times": ["r²SCAN ground state, with core levels and field gradients, in VASP, 2 runs (173 to 174 atoms): 554 to 799 s each on 16 vCPUs (AMD EPYC).", "r²SCAN single point with a core hole, and its absorption at that density, in VASP, 2 runs (173 to 174 atoms): 2,610 to 2,707 s each on 16 vCPUs (AMD EPYC).", "r²SCAN single point with half a core hole, and its absorption at that density, in VASP, 2 runs (173 to 174 atoms): 2,336 to 2,589 s each on 16 vCPUs (AMD EPYC, Intel Xeon).", "LAK single point with a core hole, and its absorption at that density, in VASP, 2 runs (173 to 174 atoms): 3,102 to 3,151 s each on 16 vCPUs (AMD EPYC).", "LAK ground state, with core levels and field gradients, in VASP, 2 runs (173 to 174 atoms): 849 to 1,032 s each on 16 vCPUs (AMD EPYC)."]}